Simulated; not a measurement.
{"formula": "C16H24Br2O8", "space_group": "P-1", "property": "orbital make-up of the electronic states", "method": {"name": "r²SCAN+rVV10, with Löwdin's projections of the states", "program": "our DFT code", "known_error": "In our tests on 61 crystals, our DFT code and VASP agreed within 0.05 eV on a centre and 1 point on a share nine times in ten, but another choice of orbitals often changes a share by 10 to 60% of itself, and typically moves a centre by 0.1 eV, or by 0.3 for an early metal's d and 0.7 for a metal's p."}, "notes": ["Our DFT code projects the states on free atoms' orbitals, made orthogonal by Löwdin's method, and our own script averages over energy, so counts and shares are approximate.", "A shell's centre is the mean energy of the middle 80% of its filled states, over all its element's atoms, and its marks are the means around their 10% and 90% points. Its count includes its share of the bonds, so a formally empty shell has one too.", "Energies are from the valence-band top, and states are counted down to −12 eV. A shell may have gaps between its marks, so its centre is a mean and needn't be a level. Weight in a distant band can pull a mark far out, and the centre too.", "The shares of the highest filled and the lowest empty state are means over any states that are degenerate with them. Those within 0.3 eV can differ, since a flatter band nearby can outweigh that state.", "The rest of the states lies in shells that aren't named, such as most elements' outer s, or in no orbital, as between the atoms.", "These states are calculated without spin–orbit coupling, which would split Br 4p.", "The remaining notes are on the crystal's structure and ground state.", "In a crystal of molecules, the gap in r²SCAN+rVV10 was typically 35 to 45% narrower than by G₀W₀ in our tests."], "caution": "Some of these results are doubtful; see the notes after them.", "structure": {"cell": {"a": 7.581, "b": 7.99, "c": 8.943, "alpha": 115.59, "beta": 97.42, "gamma": 98.96}, "sites": [["C", "2i", 0.073, 0.0355, 0.1638], ["C", "2i", 0.099, 0.0851, 0.9215], ["C", "2i", 0.1765, 0.1222, 0.0868], ["C", "2i", 0.1649, 0.5933, 0.3673], ["C", "2i", 0.2071, 0.1863, 0.8436], ["C", "2i", 0.2783, 0.6877, 0.9614], ["C", "2i", 0.2992, 0.4903, 0.8514], ["C", "2i", 0.3642, 0.6858, 0.4539], ["H", "2i", 0.0819, 0.6979, 0.4116], ["H", "2i", 0.1148, 0.4756, 0.3943], ["H", "2i", 0.1341, 0.691, 0.9444], ["H", "2i", 0.1473, 0.5376, 0.2299], ["H", "2i", 0.2426, 0.4409, 0.7169], ["H", "2i", 0.3337, 0.7332, 0.0955], ["H", "2i", 0.3517, 0.788, 0.9255], ["H", "2i", 0.3482, 0.8849, 0.6762], ["H", "2i", 0.4201, 0.2209, 0.2472], ["H", "2i", 0.4177, 0.7966, 0.4193], ["H", "2i", 0.4406, 0.477, 0.8664], ["H", "2i", 0.4473, 0.5806, 0.4166], ["O", "2i", 0.1939, 0.3653, 0.9057], ["O", "2i", 0.2968, 0.1149, 0.7392], ["O", "2i", 0.3431, 0.2398, 0.1584], ["O", "2i", 0.3906, 0.7667, 0.6354], ["Br", "2i", 0.1732, 0.0774, 0.3852]], "relaxed_in": "r²SCAN+rVV10", "starting_structure": "a measured one from the Crystallography Open Database"}, "values": {"filled_shells": {"C 2p": {"electrons_per_atom": 2.7, "centre_eV": -5.33, "lower_mark_eV": -9.2, "upper_mark_eV": -2.2}, "H 1s": {"electrons_per_atom": 0.7, "centre_eV": -5.46, "lower_mark_eV": -10.4, "upper_mark_eV": -2.6}, "O 2p": {"electrons_per_atom": 4.6, "centre_eV": -4.7, "lower_mark_eV": -9.1, "upper_mark_eV": -1.7}, "Br 4p": {"electrons_per_atom": 5.0, "centre_eV": -2.9, "lower_mark_eV": -6.0, "upper_mark_eV": -1.4}}, "shares_within_0.3_eV_of_the_valence_band_top_percent": {"C 2p": 55, "O 2p": 32, "Br 4p": 10, "H 1s": 1, "the rest": 2}, "shares_within_0.3_eV_of_the_conduction_band_bottom_percent": {"C 2p": 79, "O 2p": 10, "Br 4p": 3, "H 1s": 1, "the rest": 7}, "shares_of_the_highest_filled_state_percent": {"C 2p": 55, "O 2p": 33, "Br 4p": 10, "the rest": 2}, "shares_of_the_lowest_empty_state_percent": {"C 2p": 78, "O 2p": 11, "Br 4p": 3, "H 1s": 2, "the rest": 7}}, "ground_state": {"method": "r²SCAN+rVV10", "program": "our DFT code", "energy_above_hull_meV_per_atom": 201, "magnetic_order": "none"}, "notes_on_the_results": {"notes": ["What a shell has below the lowest energy that is counted, as in the 2s bands of N, O and F, is left out, so its count can be short. That limit may run through a band here, so the marks and centres of H 1s may depend on it.", "The remaining notes are on the crystal's structure and ground state.", "Its volume ends 6% smaller than in the measured structure from which it began. The calculation leaves out thermal and zero-point expansion."]}, "run_times": {"this_property": ["Our DFT code, r²SCAN+rVV10 single point with density of states (50 atoms, 4×4×4 k-mesh, 448-point k-mesh for the density of states): 1.7 min on 16 vCPUs (AMD EPYC)."]}}